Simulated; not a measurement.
{"material": "amorphous Zn₀.₉Hf₀.₁O₀.₈N₀.₂ on Ge", "family": "amorphous insulators on silicon, germanium and other cubic channels", "design": {"channel": "Ge", "host": "Zn", "guest": "Hf", "share": 0.1, "nitrogen": 0.2}, "what": "one periodic stack of amorphous Zn₀.₉Hf₀.₁O₀.₈N₀.₂ and Ge(001), with two interfaces", "formula": "Hf9Zn76Ge88N20O80", "method": "A stack is periodic, with two abrupt interfaces on Ge(001), and has no native oxide, interlayer, hydrogen or fixed charge. The insulator has just enough extra anions to take the electrons of the faces' cut bonds. The insulator was melted and quenched between the faces by the learned potential PET-MAD, with every mass set to 25 u, under restraints that keep the channel whole, its back bonds free of anions, the anions apart and the film unpolarised. Then r²SCAN relaxed it for up to about eight steps at one k-point, with the channel's inner planes held, and lined up the two sides by the potentials at their atoms. The insulator's edges are medians over 6 cells of the glass alone, which PET-MAD quenched and r²SCAN relaxed. They are from PBE0 with 1/ε∞ of exact exchange, in one snapshot of PET-MAD's zero-point and 300 K vibrations. The channel's edges are HSE06's at r²SCAN's lattice, with the valence edge raised as spin–orbit coupling raises r²SCAN's. The code is our DFT code, but for the channel's lattice and spin–orbit shift and the glass's ε∞, which are VASP's.", "check_against_measurements": {"summary": "This method failed its check, against internal photoemission from one group on 12 channels and photoemission from seven groups on silicon. Between channels, a change in the insulator's conduction edge over the channel's valence edge was 0.68 eV off (root mean square), where 0.5 was allowed and predicting no change gives 0.70. A change of insulator was 0.69 eV off for electrons, against 0.64, and 0.87 for holes, against 0.92. Without silica, both were about twice as far off as predicting no change. Against internal photoemission, the conduction edges of insulators other than silica lay 0.5 eV too low on silicon, on average, and 0.5 eV too high on germanium. Barriers for holes were 0.7 eV too high on average, and Al₂O₃'s and HfO₂'s on silicon 0.9 to 2.3 eV too high. Nine of the alloy channels weren't compared, SiGe among them. The channel's gap, which the barrier for electrons subtracts, is unchecked, as are the density, the permittivity and the bonds.", "properties": {}}, "caveats": ["The potential feels no long-range field, and it sets where the ions near the interface end up, and so the interface's dipole. Melting eight pairs again in r²SCAN moved their mean barriers by up to 0.7 eV, and the standard errors leave that out.", "A stack has a gap if r²SCAN gives it over 0.3 eV at its one k-point. The others are averaged in, and the mean is unsound if they are the majority.", "By our own rule, a cell is partly crystallised if its cations' strongest Bragg peak is over half a perfect crystal's. Glassy ones have 0.15 to 0.4 of it, and some lie between.", "The hybrid's gaps of these glasses can miss those of real films by about 2 eV either way. Silica's is 9.9 eV against a measured 8.9 (Afanas'ev and Stesmans, 2000)."], "this_stack": {"electron_barrier_ev": 0.858, "hole_barrier_ev": 1.052, "r2scan_gap_at_one_k_point_ev": 0.005}, "mean_of_all_stacks": {"electron_barrier_ev": 0.204, "hole_barrier_ev": 1.706, "percent_with_a_gap": 60.0}, "partly_crystallised": false, "strongest_bragg_peak_of_the_cations": 0.142, "mean_atom_of_the_channel_faces": {"bonds_to_insulator_anions": 1.875, "bonds_to_insulator_cations": 0.125, "bonds_along_the_face": 0.125, "share_with_under_four_bonds": 0.0}, "largest_force_left_ev_angstrom": 0.095, "quench_ps": 15.3, "structure_from_learned_potential": {"lattice_angstrom": [[11.361, 0.0, 0.0], [0.0, 11.361, 0.0], [0.0, 0.0, 35.386]], "sites_fractional": [["Ge", 0.9848, 0.9893, 0.4038], ["Ge", 0.2726, 0.2752, 0.4024], ["Ge", 0.9747, 0.4895, 0.4051], ["Ge", 0.2583, 0.78, 0.403], ["Ge", 0.4963, 0.9725, 0.4068], ["Ge", 0.7685, 0.2901, 0.4084], ["Ge", 0.4893, 0.4822, 0.3965], ["Ge", 0.7728, 0.7763, 0.401], ["Ge", 0.1213, 0.3801, 0.3647], ["Ge", 0.385, 0.1244, 0.3663], ["Ge", 0.1219, 0.8847, 0.3611], ["Ge", 0.3701, 0.6313, 0.3638], ["Ge", 0.6287, 0.3668, 0.3602], ["Ge", 0.8748, 0.1384, 0.367], ["Ge", 0.6275, 0.8746, 0.3614], ["Ge", 0.8828, 0.6329, 0.3623], ["Ge", 0.0012, 0.2513, 0.3232], ["Ge", 0.2546, 0.0064, 0.3231], ["Ge", 0.0043, 0.7537, 0.321], ["Ge", 0.247, 0.5032, 0.323], ["Ge", 0.5001, 0.2458, 0.3216], ["Ge", 0.7523, 0.0088, 0.3236], ["Ge", 0.4995, 0.7497, 0.3221], ["Ge", 0.7524, 0.5039, 0.3227], ["Ge", 0.125, 0.125, 0.2809], ["Ge", 0.375, 0.375, 0.2809], ["Ge", 0.125, 0.625, 0.2809], ["Ge", 0.375, 0.875, 0.2809], ["Ge", 0.625, 0.125, 0.2809], ["Ge", 0.875, 0.375, 0.2809], ["Ge", 0.625, 0.625, 0.2809], ["Ge", 0.875, 0.875, 0.2809], ["Ge", 0.0, 0.0, 0.2408], ["Ge", 0.25, 0.25, 0.2408], ["Ge", 0.0, 0.5, 0.2408], ["Ge", 0.25, 0.75, 0.2408], ["Ge", 0.5, 0.0, 0.2408], ["Ge", 0.75, 0.25, 0.2408], ["Ge", 0.5, 0.5, 0.2408], ["Ge", 0.75, 0.75, 0.2408], ["Ge", 0.125, 0.375, 0.2007], ["Ge", 0.375, 0.125, 0.2007], ["Ge", 0.125, 0.875, 0.2007], ["Ge", 0.375, 0.625, 0.2007], ["Ge", 0.625, 0.375, 0.2007], ["Ge", 0.875, 0.125, 0.2007], ["Ge", 0.625, 0.875, 0.2007], ["Ge", 0.875, 0.625, 0.2007], ["Ge", 0.0, 0.25, 0.1605], ["Ge", 0.25, 0.0, 0.1605], ["Ge", 0.0, 0.75, 0.1605], ["Ge", 0.25, 0.5, 0.1605], ["Ge", 0.5, 0.25, 0.1605], ["Ge", 0.75, 0.0, 0.1605], ["Ge", 0.5, 0.75, 0.1605], ["Ge", 0.75, 0.5, 0.1605], ["Ge", 0.125, 0.125, 0.1204], ["Ge", 0.375, 0.375, 0.1204], ["Ge", 0.125, 0.625, 0.1204], ["Ge", 0.375, 0.875, 0.1204], ["Ge", 0.625, 0.125, 0.1204], ["Ge", 0.875, 0.375, 0.1204], ["Ge", 0.625, 0.625, 0.1204], ["Ge", 0.875, 0.875, 0.1204], ["Ge", 0.0051, 0.9969, 0.078], ["Ge", 0.2528, 0.2429, 0.0814], ["Ge", 0.0063, 0.4983, 0.0806], ["Ge", 0.253, 0.7461, 0.0788], ["Ge", 0.5068, 0.9934, 0.0814], ["Ge", 0.7539, 0.2424, 0.0801], ["Ge", 0.5089, 0.5004, 0.0785], ["Ge", 0.7566, 0.7386, 0.0794], ["Ge", 0.13, 0.3686, 0.0421], ["Ge", 0.3781, 0.1151, 0.0441], ["Ge", 0.1365, 0.8751, 0.0374], ["Ge", 0.3856, 0.6287, 0.038], ["Ge", 0.639, 0.3707, 0.0391], ["Ge", 0.8737, 0.1172, 0.0372], ["Ge", 0.6263, 0.8624, 0.042], ["Ge", 0.8883, 0.6176, 0.0373], ["Ge", 0.9725, 0.279, 0.0038], ["Ge", 0.2769, 0.9893, 0.9974], ["Ge", 0.9969, 0.7667, 0.9966], ["Ge", 0.2862, 0.4661, 0.0057], ["Ge", 0.4903, 0.2527, 0.0062], ["Ge", 0.7625, 0.9622, 0.9998], ["Ge", 0.4833, 0.7814, 0.9954], ["Ge", 0.8164, 0.4395, 0.003], ["Zn", 0.9857, 0.3171, 0.8177], ["O", 0.4311, 0.8344, 0.5228], ["Zn", 0.9091, 0.6111, 0.9335], ["Zn", 0.8316, 0.0145, 0.8841], ["Zn", 0.2422, 0.9449, 0.6261], ["Zn", 0.8765, 0.1896, 0.645], ["Zn", 0.6599, 0.3418, 0.7805], ["O", 0.5328, 0.3757, 0.5123], ["O", 0.8209, 0.3382, 0.798], ["Zn", 0.1826, 0.4484, 0.773], ["O", 0.4733, 0.5052, 0.8411], ["O", 0.3869, 0.9055, 0.5964], ["O", 0.3142, 0.461, 0.5742], ["O", 0.0701, 0.5032, 0.5316], ["Zn", 0.8486, 0.8505, 0.5347], ["O", 0.0214, 0.5021, 0.9091], ["O", 0.8763, 0.8633, 0.9851], ["O", 0.2386, 0.7197, 0.5564], ["O", 0.5436, 0.7351, 0.951], ["O", 0.6109, 0.0766, 0.7582], ["Zn", 0.2582, 0.2035, 0.8022], ["Zn", 0.5184, 0.9124, 0.7586], ["Zn", 0.3818, 0.2857, 0.9386], ["Zn", 0.4881, 0.4563, 0.5589], ["Zn", 0.3539, 0.681, 0.6759], ["O", 0.8715, 0.5451, 0.7381], ["O", 0.4795, 0.9659, 0.8952], ["O", 0.4975, 0.7247, 0.8625], ["Hf", 0.1643, 0.6054, 0.9217], ["O", 0.7644, 0.6551, 0.9097], ["Zn", 0.9045, 0.0523, 0.482], ["Zn", 0.0177, 0.6229, 0.7384], ["Zn", 0.82, 0.7258, 0.8575], ["O", 0.3101, 0.534, 0.4939], ["Zn", 0.8197, 0.6919, 0.5997], ["Hf", 0.7004, 0.3385, 0.5012], ["O", 0.0646, 0.2847, 0.5861], ["O", 0.2645, 0.3413, 0.658], ["O", 0.8591, 0.856, 0.5902], ["Zn", 0.8467, 0.5133, 0.7902], ["O", 0.6032, 0.5059, 0.678], ["Zn", 0.0043, 0.951, 0.599], ["Zn", 0.6876, 0.8047, 0.9277], ["Hf", 0.7558, 0.2496, 0.8498], ["Zn", 0.4364, 0.4387, 0.4731], ["N", 0.0362, 0.7222, 0.9484], ["Zn", 0.1001, 0.0936, 0.6922], ["Zn", 0.1852, 0.4786, 0.6801], ["O", 0.6386, 0.3661, 0.8952], ["O", 0.7199, 0.2411, 0.4541], ["N", 0.3939, 0.9015, 0.974], ["O", 0.6152, 0.8778, 0.8019], ["Zn", 0.4694, 0.0712, 0.5931], ["O", 0.9998, 0.2466, 0.9548], ["O", 0.2238, 0.5289, 0.965], ["Zn", 0.51, 0.1329, 0.7993], ["O", 0.4407, 0.6499, 0.6312], ["Hf", 0.1568, 0.1331, 0.4884], ["O", 0.2343, 0.2445, 0.5246], ["Zn", 0.3903, 0.9203, 0.4784], ["Zn", 0.377, 0.357, 0.6148], ["Zn", 0.0661, 0.0915, 0.9369], ["N", 0.3641, 0.0794, 0.8191], ["O", 0.504, 0.9261, 0.7018], ["Zn", 0.9376, 0.5073, 0.4974], ["N", 0.0015, 0.0022, 0.8972], ["N", 0.7713, 0.5036, 0.4998], ["O", 0.0971, 0.9528, 0.8139], ["O", 0.3468, 0.8798, 0.7603], ["O", 0.2861, 0.7166, 0.9019], ["Zn", 0.692, 0.3363, 0.5904], ["O", 0.9965, 0.7978, 0.513], ["Zn", 0.4175, 0.8134, 0.916], ["O", 0.8192, 0.4594, 0.9523], ["Zn", 0.5877, 0.0822, 0.7018], ["Zn", 0.3944, 0.1022, 0.872], ["N", 0.8348, 0.4308, 0.4209], ["O", 0.7278, 0.5537, 0.5829], ["O", 0.1726, 0.5529, 0.7285], ["Zn", 0.5764, 0.8799, 0.8546], ["N", 0.0403, 0.0201, 0.4507], ["O", 0.5534, 0.4391, 0.7559], ["Zn", 0.3551, 0.1837, 0.663], ["Zn", 0.4179, 0.2954, 0.7307], ["O", 0.8886, 0.3612, 0.8669], ["O", 0.2186, 0.6169, 0.645], ["O", 0.6841, 0.9586, 0.9566], ["O", 0.266, 0.7748, 0.8224], ["O", 0.5546, 0.5208, 0.4404], ["Zn", 0.7006, 0.5049, 0.9097], ["Zn", 0.2011, 0.1764, 0.5748], ["Zn", 0.2667, 0.8943, 0.5513], ["O", 0.8879, 0.0841, 0.6035], ["O", 0.0347, 0.5307, 0.4509], ["O", 0.0012, 0.1531, 0.5145], ["Zn", 0.0634, 0.0767, 0.851], ["N", 0.4989, 0.2228, 0.6901], ["Zn", 0.4952, 0.3413, 0.8616], ["O", 0.7391, 0.8694, 0.8787], ["O", 0.9758, 0.7105, 0.689], ["O", 0.2211, 0.5149, 0.872], ["O", 0.8692, 0.8881, 0.418], ["O", 0.0897, 0.7473, 0.7693], ["Zn", 0.0094, 0.9203, 0.7682], ["O", 0.6813, 0.7853, 0.5319], ["Zn", 0.8624, 0.4528, 0.6506], ["O", 0.2045, 0.0802, 0.9656], ["Zn", 0.221, 0.3261, 0.8667], ["O", 0.2567, 0.0456, 0.6729], ["O", 0.2401, 0.9777, 0.4993], ["Zn", 0.8058, 0.6471, 0.7012], ["Hf", 0.542, 0.8262, 0.5724], ["Zn", 0.8499, 0.9609, 0.7088], ["Zn", 0.277, 0.9437, 0.8075], ["O", 0.6682, 0.728, 0.7215], ["Zn", 0.3347, 0.9292, 0.7054], ["Zn", 0.6856, 0.611, 0.533], ["Zn", 0.9283, 0.2056, 0.5617], ["N", 0.5452, 0.4041, 0.6091], ["N", 0.762, 0.2533, 0.5481], ["Hf", 0.6051, 0.5791, 0.6272], ["Zn", 0.099, 0.3131, 0.6405], ["Zn", 0.0805, 0.8517, 0.6921], ["N", 0.6116, 0.9984, 0.5792], ["O", 0.3529, 0.1798, 0.6047], ["Zn", 0.7469, 0.9699, 0.6153], ["Zn", 0.7066, 0.0909, 0.5463], ["N", 0.756, 0.6393, 0.8151], ["O", 0.7653, 0.1646, 0.9011], ["Zn", 0.0772, 0.6835, 0.5427], ["N", 0.0131, 0.9807, 0.7181], ["N", 0.5245, 0.1812, 0.9614], ["O", 0.8334, 0.8962, 0.7628], ["O", 0.2367, 0.7884, 0.7014], ["Zn", 0.1825, 0.5881, 0.4649], ["Zn", 0.605, 0.6109, 0.8345], ["O", 0.1936, 0.7501, 0.4486], ["O", 0.2136, 0.2236, 0.4445], ["Zn", 0.6241, 0.8315, 0.6766], ["N", 0.028, 0.4755, 0.6436], ["Zn", 0.7384, 0.0105, 0.791], ["O", 0.5128, 0.6315, 0.5551], ["O", 0.1588, 0.0085, 0.5796], ["N", 0.383, 0.357, 0.987], ["N", 0.3634, 0.2644, 0.8877], ["O", 0.0027, 0.7132, 0.8654], ["Zn", 0.3735, 0.6695, 0.5228], ["Zn", 0.5634, 0.5807, 0.7248], ["Zn", 0.0349, 0.4622, 0.5858], ["O", 0.3799, 0.384, 0.4208], ["Zn", 0.0311, 0.5306, 0.8542], ["O", 0.9869, 0.646, 0.5879], ["Zn", 0.4193, 0.4429, 0.7903], ["O", 0.4101, 0.6514, 0.7262], ["Zn", 0.5166, 0.0157, 0.949], ["Hf", 0.3424, 0.6387, 0.8494], ["O", 0.6299, 0.7751, 0.6215], ["Zn", 0.7313, 0.7604, 0.7753], ["O", 0.7647, 0.3163, 0.6431], ["Zn", 0.2219, 0.4126, 0.5307], ["O", 0.7145, 0.7302, 0.4454], ["O", 0.3036, 0.5767, 0.795], ["Zn", 0.9333, 0.349, 0.9175], ["O", 0.0119, 0.2175, 0.674], ["Zn", 0.0903, 0.8705, 0.4748], ["Zn", 0.0899, 0.7806, 0.8242], ["O", 0.098, 0.8468, 0.6344], ["Zn", 0.7254, 0.5531, 0.4482], ["O", 0.7752, 0.9876, 0.5061], ["N", 0.3061, 0.3274, 0.769], ["Zn", 0.5893, 0.3406, 0.6638], ["N", 0.5921, 0.258, 0.8244], ["O", 0.5444, 0.9689, 0.4554], ["O", 0.8172, 0.0943, 0.8307], ["O", 0.0348, 0.4829, 0.803], ["Hf", 0.2704, 0.7118, 0.7569], ["Zn", 0.3099, 0.6196, 0.5969], ["O", 0.789, 0.6101, 0.6488], ["Zn", 0.6457, 0.228, 0.9297], ["Zn", 0.0197, 0.8428, 0.9088], ["Zn", 0.668, 0.8665, 0.4805], ["Hf", 0.0523, 0.6641, 0.6402], ["N", 0.1185, 0.2303, 0.8355], ["O", 0.7267, 0.9832, 0.673], ["O", 0.3672, 0.8828, 0.4216]]}, "structure_after_r2scan": {"lattice_angstrom": [[11.361, 0.0, 0.0], [0.0, 11.361, 0.0], [0.0, 0.0, 35.386]], "sites_fractional": [["Ge", 0.9794, 0.9888, 0.4028], ["Ge", 0.2657, 0.2737, 0.4013], ["Ge", 0.9692, 0.4873, 0.404], ["Ge", 0.2502, 0.7786, 0.4025], ["Ge", 0.4886, 0.9679, 0.4059], ["Ge", 0.7599, 0.29, 0.4065], ["Ge", 0.4819, 0.4817, 0.3953], ["Ge", 0.7665, 0.7744, 0.3999], ["Ge", 0.1169, 0.3789, 0.3636], ["Ge", 0.3813, 0.1244, 0.3662], ["Ge", 0.1175, 0.8849, 0.3602], ["Ge", 0.3642, 0.6313, 0.3633], ["Ge", 0.6228, 0.369, 0.3587], ["Ge", 0.8705, 0.1383, 0.3664], ["Ge", 0.6223, 0.8735, 0.3604], ["Ge", 0.8794, 0.6321, 0.3617], ["Ge", 0.9984, 0.2495, 0.3225], ["Ge", 0.2536, 0.0047, 0.3227], ["Ge", 0.002, 0.7521, 0.3205], ["Ge", 0.2446, 0.5012, 0.3224], ["Ge", 0.4974, 0.2441, 0.3209], ["Ge", 0.7503, 0.0074, 0.3233], ["Ge", 0.4962, 0.7479, 0.3216], ["Ge", 0.7512, 0.5032, 0.322], ["Ge", 0.125, 0.125, 0.2809], ["Ge", 0.375, 0.375, 0.2809], ["Ge", 0.125, 0.625, 0.2809], ["Ge", 0.375, 0.875, 0.2809], ["Ge", 0.625, 0.125, 0.2809], ["Ge", 0.875, 0.375, 0.2809], ["Ge", 0.625, 0.625, 0.2809], ["Ge", 0.875, 0.875, 0.2809], ["Ge", 0.0, 0.0, 0.2408], ["Ge", 0.25, 0.25, 0.2408], ["Ge", 0.0, 0.5, 0.2408], ["Ge", 0.25, 0.75, 0.2408], ["Ge", 0.5, 0.0, 0.2408], ["Ge", 0.75, 0.25, 0.2408], ["Ge", 0.5, 0.5, 0.2408], ["Ge", 0.75, 0.75, 0.2408], ["Ge", 0.125, 0.375, 0.2007], ["Ge", 0.375, 0.125, 0.2007], ["Ge", 0.125, 0.875, 0.2007], ["Ge", 0.375, 0.625, 0.2007], ["Ge", 0.625, 0.375, 0.2007], ["Ge", 0.875, 0.125, 0.2007], ["Ge", 0.625, 0.875, 0.2007], ["Ge", 0.875, 0.625, 0.2007], ["Ge", 0.0, 0.25, 0.1605], ["Ge", 0.25, 0.0, 0.1605], ["Ge", 0.0, 0.75, 0.1605], ["Ge", 0.25, 0.5, 0.1605], ["Ge", 0.5, 0.25, 0.1605], ["Ge", 0.75, 0.0, 0.1605], ["Ge", 0.5, 0.75, 0.1605], ["Ge", 0.75, 0.5, 0.1605], ["Ge", 0.125, 0.125, 0.1204], ["Ge", 0.375, 0.375, 0.1204], ["Ge", 0.125, 0.625, 0.1204], ["Ge", 0.375, 0.875, 0.1204], ["Ge", 0.625, 0.125, 0.1204], ["Ge", 0.875, 0.375, 0.1204], ["Ge", 0.625, 0.625, 0.1204], ["Ge", 0.875, 0.875, 0.1204], ["Ge", 0.0033, 0.9976, 0.078], ["Ge", 0.251, 0.245, 0.0809], ["Ge", 0.0051, 0.4992, 0.0802], ["Ge", 0.252, 0.7472, 0.0787], ["Ge", 0.5037, 0.9962, 0.081], ["Ge", 0.7522, 0.2438, 0.08], ["Ge", 0.5076, 0.5018, 0.0785], ["Ge", 0.7543, 0.7408, 0.0792], ["Ge", 0.1287, 0.3706, 0.0406], ["Ge", 0.3767, 0.1189, 0.0423], ["Ge", 0.1332, 0.8755, 0.0367], ["Ge", 0.3832, 0.6288, 0.0374], ["Ge", 0.635, 0.3711, 0.0387], ["Ge", 0.873, 0.1193, 0.0368], ["Ge", 0.6236, 0.8654, 0.0413], ["Ge", 0.8844, 0.619, 0.0367], ["Ge", 0.9691, 0.2817, 0.0029], ["Ge", 0.2735, 0.9908, 0.9966], ["Ge", 0.9916, 0.7675, 0.9959], ["Ge", 0.2846, 0.4681, 0.0042], ["Ge", 0.4886, 0.2563, 0.0038], ["Ge", 0.76, 0.9649, 0.999], ["Ge", 0.4815, 0.7824, 0.9949], ["Ge", 0.8109, 0.4407, 0.0028], ["Zn", 0.9798, 0.3193, 0.8148], ["O", 0.4235, 0.8337, 0.5223], ["Zn", 0.9025, 0.6074, 0.9343], ["Zn", 0.8264, 0.0235, 0.8837], ["Zn", 0.2299, 0.9478, 0.6252], ["Zn", 0.8544, 0.1851, 0.643], ["Zn", 0.6519, 0.3459, 0.7784], ["O", 0.5197, 0.3697, 0.5103], ["O", 0.8132, 0.3403, 0.7962], ["Zn", 0.1768, 0.4543, 0.7738], ["O", 0.4664, 0.5068, 0.8402], ["O", 0.3723, 0.9095, 0.595], ["O", 0.3028, 0.4598, 0.5729], ["O", 0.0614, 0.5058, 0.5295], ["Zn", 0.8362, 0.8464, 0.5349], ["O", 0.0168, 0.4972, 0.9108], ["O", 0.8739, 0.8672, 0.984], ["O", 0.2293, 0.7202, 0.5538], ["O", 0.5404, 0.7378, 0.9502], ["O", 0.5972, 0.0809, 0.7578], ["Zn", 0.2508, 0.2085, 0.8014], ["Zn", 0.5064, 0.9171, 0.7579], ["Zn", 0.3761, 0.2837, 0.9364], ["Zn", 0.4765, 0.4538, 0.5569], ["Zn", 0.3533, 0.6911, 0.672], ["O", 0.8647, 0.5403, 0.7359], ["O", 0.4716, 0.9676, 0.8948], ["O", 0.4901, 0.7267, 0.8613], ["Hf", 0.1575, 0.6043, 0.9204], ["O", 0.7597, 0.6566, 0.9091], ["Zn", 0.8978, 0.0482, 0.4822], ["Zn", 0.0099, 0.6209, 0.7379], ["Zn", 0.8124, 0.7305, 0.8571], ["O", 0.3011, 0.5335, 0.4922], ["Zn", 0.8142, 0.6884, 0.6022], ["Hf", 0.6874, 0.334, 0.5001], ["O", 0.0558, 0.2896, 0.5839], ["O", 0.2537, 0.3385, 0.6568], ["O", 0.8528, 0.8513, 0.5898], ["Zn", 0.8393, 0.5182, 0.7887], ["O", 0.5644, 0.514, 0.6755], ["Zn", 0.9929, 0.9516, 0.5986], ["Zn", 0.684, 0.8077, 0.927], ["Hf", 0.7488, 0.2636, 0.8484], ["Zn", 0.4264, 0.4389, 0.4718], ["N", 0.0293, 0.7218, 0.9476], ["Zn", 0.0873, 0.0935, 0.6899], ["Zn", 0.1813, 0.4755, 0.6806], ["O", 0.6339, 0.3672, 0.8926], ["O", 0.7085, 0.2433, 0.4516], ["N", 0.391, 0.9017, 0.9734], ["O", 0.6029, 0.8824, 0.8012], ["Zn", 0.4607, 0.0722, 0.592], ["O", 0.9959, 0.247, 0.9542], ["O", 0.2233, 0.5361, 0.9641], ["Zn", 0.5003, 0.1391, 0.7994], ["O", 0.437, 0.6815, 0.622], ["Hf", 0.149, 0.1323, 0.4878], ["O", 0.2272, 0.2434, 0.5231], ["Zn", 0.3845, 0.922, 0.4787], ["Zn", 0.3677, 0.3575, 0.6144], ["Zn", 0.06, 0.0917, 0.9366], ["N", 0.3538, 0.0808, 0.8185], ["O", 0.4938, 0.9291, 0.7008], ["Zn", 0.9258, 0.5025, 0.4978], ["N", 0.9962, 0.0025, 0.8963], ["N", 0.7597, 0.4979, 0.4979], ["O", 0.0865, 0.9525, 0.8137], ["O", 0.3335, 0.8875, 0.7593], ["O", 0.2757, 0.721, 0.8999], ["Zn", 0.6879, 0.3475, 0.589], ["O", 0.9849, 0.7948, 0.5113], ["Zn", 0.4058, 0.8164, 0.9168], ["O", 0.8062, 0.4595, 0.952], ["Zn", 0.578, 0.0855, 0.7007], ["Zn", 0.3863, 0.1, 0.8722], ["N", 0.8255, 0.4322, 0.4164], ["O", 0.7211, 0.5524, 0.5823], ["O", 0.1674, 0.5554, 0.7279], ["Zn", 0.569, 0.8816, 0.8546], ["N", 0.0327, 0.0173, 0.4497], ["O", 0.5465, 0.4442, 0.7539], ["Zn", 0.3458, 0.183, 0.6619], ["Zn", 0.4079, 0.299, 0.7287], ["O", 0.8817, 0.3815, 0.8645], ["O", 0.2227, 0.6122, 0.6441], ["O", 0.6821, 0.9637, 0.9554], ["O", 0.2569, 0.7748, 0.8202], ["O", 0.5464, 0.5198, 0.4389], ["Zn", 0.6929, 0.5072, 0.9089], ["Zn", 0.1916, 0.1777, 0.5741], ["Zn", 0.2553, 0.8957, 0.5504], ["O", 0.8744, 0.0826, 0.6007], ["O", 0.0236, 0.5259, 0.45], ["O", 0.9933, 0.1552, 0.5126], ["Zn", 0.0584, 0.0789, 0.8509], ["N", 0.4894, 0.2259, 0.6884], ["Zn", 0.4865, 0.3445, 0.8612], ["O", 0.7332, 0.8757, 0.878], ["O", 0.968, 0.7086, 0.6872], ["O", 0.218, 0.5148, 0.8713], ["O", 0.8628, 0.8877, 0.4143], ["O", 0.0802, 0.75, 0.7672], ["Zn", 0.9997, 0.9242, 0.7678], ["O", 0.6711, 0.782, 0.5313], ["Zn", 0.8586, 0.4524, 0.6532], ["O", 0.2041, 0.0782, 0.9629], ["Zn", 0.211, 0.337, 0.8656], ["O", 0.2453, 0.0473, 0.6715], ["O", 0.2316, 0.9758, 0.4978], ["Zn", 0.8, 0.6519, 0.7011], ["Hf", 0.522, 0.819, 0.5757], ["Zn", 0.8378, 0.9684, 0.7092], ["Zn", 0.264, 0.9447, 0.8073], ["O", 0.6627, 0.7319, 0.7215], ["Zn", 0.3233, 0.9325, 0.7046], ["Zn", 0.677, 0.6088, 0.5321], ["Zn", 0.9194, 0.2074, 0.5605], ["N", 0.5343, 0.4074, 0.6071], ["N", 0.7521, 0.2534, 0.547], ["Hf", 0.5947, 0.5821, 0.6258], ["Zn", 0.0871, 0.3121, 0.6396], ["Zn", 0.0689, 0.852, 0.6923], ["N", 0.5991, 0.9918, 0.5786], ["O", 0.3435, 0.1811, 0.6033], ["Zn", 0.7344, 0.9603, 0.6144], ["Zn", 0.6987, 0.0885, 0.5481], ["N", 0.749, 0.6431, 0.814], ["O", 0.7842, 0.1868, 0.9024], ["Zn", 0.0657, 0.6865, 0.5431], ["N", 0.0021, 0.9827, 0.7172], ["N", 0.522, 0.1853, 0.9584], ["O", 0.822, 0.9047, 0.7628], ["O", 0.2269, 0.7903, 0.6991], ["Zn", 0.167, 0.5863, 0.4667], ["Zn", 0.5982, 0.6136, 0.8342], ["O", 0.1828, 0.7459, 0.4468], ["O", 0.2055, 0.2219, 0.443], ["Zn", 0.6176, 0.8352, 0.6773], ["N", 0.0237, 0.4764, 0.6443], ["Zn", 0.725, 0.0161, 0.7915], ["O", 0.5049, 0.6271, 0.5514], ["O", 0.1462, 0.0104, 0.5779], ["N", 0.3812, 0.3602, 0.9842], ["N", 0.3535, 0.2639, 0.8849], ["O", 0.9922, 0.7106, 0.8642], ["Zn", 0.3655, 0.6696, 0.5207], ["Zn", 0.5545, 0.5883, 0.7245], ["Zn", 0.027, 0.4649, 0.5858], ["O", 0.3729, 0.383, 0.4185], ["Zn", 0.0003, 0.5252, 0.8554], ["O", 0.9828, 0.6432, 0.589], ["Zn", 0.4152, 0.4448, 0.7897], ["O", 0.4028, 0.6645, 0.7232], ["Zn", 0.5118, 0.0172, 0.9493], ["Hf", 0.3353, 0.6411, 0.8485], ["O", 0.6344, 0.7785, 0.6222], ["Zn", 0.7221, 0.7674, 0.7758], ["O", 0.7532, 0.321, 0.6428], ["Zn", 0.2095, 0.4104, 0.5302], ["O", 0.7083, 0.7285, 0.4438], ["O", 0.3018, 0.5802, 0.7929], ["Zn", 0.9178, 0.3426, 0.9163], ["O", 0.9956, 0.2113, 0.6697], ["Zn", 0.0832, 0.8683, 0.4744], ["Zn", 0.0805, 0.7773, 0.8233], ["O", 0.0899, 0.8462, 0.6329], ["Zn", 0.7184, 0.5514, 0.4468], ["O", 0.7667, 0.9858, 0.5056], ["N", 0.2995, 0.3315, 0.7678], ["Zn", 0.578, 0.345, 0.6619], ["N", 0.584, 0.2649, 0.8226], ["O", 0.5367, 0.9668, 0.4539], ["O", 0.7988, 0.1021, 0.8318], ["O", 0.0273, 0.4856, 0.8026], ["Hf", 0.2617, 0.7148, 0.7553], ["Zn", 0.3004, 0.6185, 0.5943], ["O", 0.7705, 0.6017, 0.65], ["Zn", 0.6514, 0.2289, 0.9294], ["Zn", 0.012, 0.8421, 0.9082], ["Zn", 0.6569, 0.8637, 0.4821], ["Hf", 0.0558, 0.6641, 0.6406], ["N", 0.1108, 0.2331, 0.8345], ["O", 0.7173, 0.9906, 0.6726], ["O", 0.359, 0.8813, 0.4202]]}, "definitions": "The barrier for holes is the channel's valence edge less the insulator's, and that for electrons is the insulator's conduction edge less the channel's. By our own rule, the glass's valence edge passes over one filled level for every 20 anions, which in oxides usually puts it 0.2 to 0.7 eV under the highest, and with nitrogen can put it further. Its conduction edge passes over up to as many empty levels that are spread over fewer than ten atoms.", "run_times": ["r²SCAN and HSE06 on the channel's crystal in our DFT code (8 atoms): 44 s on 16 vCPUs (Intel Xeon).", "melt, quench and vibrations of the glass with PET-MAD, 6 runs (140 atoms): 2,527 to 3,465 s each on 4 vCPUs (AMD EPYC).", "r²SCAN relaxation of the glass in our DFT code, 6 runs (140 atoms): 494 to 1,724 s each on 16 vCPUs (AMD EPYC, Intel Xeon).", "levels of the glass in our DFT code, once with HSE06 and twice with dielectric-dependent PBE0, 6 runs (140 atoms): 813 to 2,065 s each on 16 vCPUs (AMD EPYC, Intel Xeon).", "melt and quench of the insulator on the channel with PET-MAD, 10 runs (273 atoms): 650 to 1,771 s each on 16 vCPUs (AMD EPYC, Intel Xeon).", "r²SCAN relaxation of the stack in our DFT code, 10 runs (273 atoms): 376 to 1,138 s each on 16 vCPUs (Intel Xeon)."]}